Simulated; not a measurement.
{"formula": "La12Ir6Sn", "space_group": "Im-3", "property": "relaxed structure and formation energy", "method": {"name": "r²SCAN", "program": "our DFT code", "known_error": "On alloys and other crystals with few anions or none in our tests, it missed measured formation enthalpies by 0.05 eV per atom and volumes by 1.5% on average. Its competing phases and elements may have used any of our builds. Put on one zero, their energies agreed within 0.13 meV per atom in nine of ten, but about one magnetic run in fifty ended in another state."}, "notes": ["A learned potential took the relaxation's first steps, and DFT finished it. No distortion of lower symmetry was looked for, except any that an order of spins or orbitals brings, so the crystal may be unstable against one.", "The values with spin–orbit coupling rest on a further run, with no atom moved. All the others leave it out. In our tests on six compounds, our DFT code and VASP differed by 0.01 eV per atom on average in the coupling's effect on the formation energy.", "The hull is built from a list of measured and predicted phases of these elements, in the same method. Most of those were relaxed by a learned potential and then loosely by DFT, which in a few left the potential's cell as it was.", "In our tests the cohesive energies of 22 transition metals missed by 0.4 eV per atom on average, and a compound carries its elements' errors in proportion.", "The states at the Fermi level are averaged over about 0.1 eV.", "The formation energy is relative to double hcp La, fcc Ir and grey Sn.", "Our list of phases has no other structure of this formula, so none was compared.", "r²SCAN puts grey tin, the reference for Sn, about 0.1 eV per atom too far below white tin, the metal (against the real difference in Mehl et al., arXiv:2010.07168). So a metal's formation energy can be about 0.1 eV too high for each Sn atom, as our fit to measured intermetallics also finds, with a wide scatter. That changes its energy above the hull only where elemental Sn is a competing phase."], "values": {"formation_energy_eV_per_atom": -0.683, "energy_above_hull_meV_per_atom": 65, "cohesive_energy_eV_per_atom": 5.59, "band_gap_eV": 0.0, "states_at_fermi_level_per_eV_per_atom": 0.49, "unenhanced_sommerfeld_coefficient_mJ_per_K2_per_mol_of_atoms": 1.14, "density_g_per_cm3": 8.58, "volume_Å3_per_atom": 29.95, "magnetic_order": "none", "formation_energy_with_spin_orbit_eV_per_atom": -0.661, "band_gap_with_spin_orbit_eV": 0.0, "states_at_fermi_level_with_spin_orbit_per_eV_per_atom": 0.53, "dimensions_of_bonding": 3, "is_polar": false, "nearest_neighbours_Å": {"La–Ir": 2.73, "La–Sn": 3.79}, "neighbours": {"La": "3 Ir (1 at 2.73 and 2 at 3.09 Å), 1 Sn at 3.79 Å and 10 La at 3.83 to 4.01 Å [1 more Ir at 3.78 Å]", "Ir": "6 La (2 at 2.73 and 4 at 3.09 Å) and 1 Ir at 2.78 Å", "Sn": "12 La at 3.79 Å [icosahedron]"}, "lowest_mixture_of_other_formulas": [{"formula": "La5Ir3", "space_group": "P4/ncc", "share_of_atoms": 0.632, "formation_energy_eV_per_atom": -0.729, "structure_is_from": "the Materials Project"}, {"formula": "La5IrSn2", "space_group": "Pbam", "share_of_atoms": 0.21, "formation_energy_eV_per_atom": -0.85, "structure_is_from": "Alexandria"}, {"formula": "La2Ir", "space_group": "Pnma", "share_of_atoms": 0.158, "formation_energy_eV_per_atom": -0.685, "structure_is_from": "Alexandria"}], "energy_above_that_mixture_meV_per_atom": 65}, "structure": {"cell": {"a": 10.441}, "sites": [["La", "24g", 0, 0.1851, 0.3119], ["Ir", "12e", 0.1331, 0, 0.5], ["Sn", "2a", 0, 0, 0]], "relaxed_in": "r²SCAN", "before_relaxation": {"source": "a guess, made by putting other elements into a known structure and scaling its cell", "space_group": "Im-3", "cell": {"a": 10.43}, "sites": [["La", "24g", 0, 0.182, 0.309], ["Ir", "12e", 0.139, 0, 0.5], ["Sn", "2a", 0, 0, 0]]}}, "notes_on_the_results": {"notes": ["No lower state came from starting with parallel spins."]}, "run_times": {"relaxation_and_ground_state": ["The learned potential PET-MAD, first guess at the structure, which DFT may not use (19 atoms): 11 s on 4 vCPUs (AMD EPYC).", "Our DFT code, r²SCAN single point, 4 runs (19 atoms): from 20 s (4×4×4 k-mesh, light settings) to 68 s (3×3×3 k-mesh, spin-polarised) on 4 vCPUs (Intel Xeon), summing to 2.6 min.", "Our DFT code, r²SCAN single point (19 atoms, 6×6×6 k-mesh): 18 s on 16 vCPUs (Intel Xeon).", "Our DFT code, r²SCAN relaxation (19 atoms, 4×4×4 k-mesh, 7 steps): 29 s on 16 vCPUs (Intel Xeon).", "Our DFT code, r²SCAN single point with band energies (19 atoms, 5×5×5 k-mesh, bands at 35 k-points): 15 s on 16 vCPUs (AMD EPYC).", "Our DFT code, r²SCAN single point with density of states (19 atoms, 32 k-points, 256-point k-mesh for the density of states): 17 s on 16 vCPUs (Intel Xeon).", "Our DFT code, r²SCAN+SOC single point with density of states (19 atoms, 32 k-points, 256-point k-mesh for the density of states): 78 s on 16 vCPUs (Intel Xeon).", "Together these used 53 vCPU-minutes."]}}